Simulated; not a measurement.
{"step": "SiIN(C(CH3)(NCH(CH3)2))(CH(CH3)2)* → SiN(C(CH3)(NCH(CH3)2))(CH(CH3)2)* + I*", "face": "NiSi(010)", "about": "Part of a network of reactions for the thermal atomic layer deposition of NiSi on itself. The slab was cut from the crystal at rev-vdW-DF2's lattice (a = 5.156, b = 3.364, c = 5.600 Å), and is 6.7 Å thick, with its lowest 40% of atoms held and Ni and Si outermost. In rev-vdW-DF2 its surface energy is 16% above that of the lowest face that was tried, (111), at chemical potentials midway between those of the film's equilibria with its two neighbouring solids. In rev-vdW-DF2's tests of this slab with Cl, CO and an adatom, a finer k-mesh than the energies' moved an energy of adsorption by up to 0.01 eV (0.9%), a wider cell (where the site was the same) by 0.05 eV (3.9%), and more held layers by 0.03 eV (2.3%), where the percentages are of those energies' mean size. Large adsorbates in the wide cell also shift the top atoms sideways, by up to 0.5 Å, which those tests don't cover. ", "method": "Plane-wave PAW DFT in our DFT code. rev-vdW-DF2 made the structures and vibrations, from starts that learned potentials proposed, and r²SCAN+rVV10, optB88-vdW and RPBE are single points on those structures. optB88-vdW is close kin to rev-vdW-DF2, so their agreement shows little, and RPBE has no dispersion, so it binds large fragments too weakly. A star marks what is adsorbed. Each fragment is alone in its cell on a clean face, where a film that grows is crowded and rough. Energies are electronic, with no zero-point energy unless they say so. The slab is Ni60Si60, with its lowest 48 atoms held, in a cell of 1.73 nm² by 25 Å, with a dipole correction. Its k-mesh is 2×2 shifted for structures and 3×3 shifted for energies, which are extrapolated from a Gaussian smearing of 0.2 eV. Each energy had a search for lower electronic states. rev-vdW-DF2's also tested for a magnet, and the other methods have spin only where it found one. Wavenumbers are with the slab held still, so by the reduced mass the stretch of a bond to one of its atoms is too low, by up to about half where that atom is much the lighter. Reactants and products are each at their lowest found, and apart, from runs that aren't among those timed here. Atoms count as bonded within 1.22 times the sum of their covalent radii plus 0.1 Å, and hollows of different stacking aren't told apart.", "search": "The learned potential PET-MAD began 18 scans and 40 guesses with the bonds half made, and refined the lowest, which it also tried at 24 other places. Another learned potential climbed from 32 copies of the lowest tops. DFT tried 3 of the lowest paths, and a lower one may exist. Moves between sites and conformers are taken to be faster than the step. One calculator jumped between all these structures, which is the likely cause of any warning on its trajectory's energy.", "known_errors": ["Against 15 barriers of small molecules on Ru, Rh, Ir and NiAl, derived from measurements (three are those of functionals that match molecular beams, one of them RPBE), the mean absolute error was 0.41 eV (46% of the mean size) in rev-vdW-DF2, 0.50 (55%) in r²SCAN+rVV10, 0.35 (39%) in optB88-vdW and 0.16 (18%) in RPBE. On average rev-vdW-DF2 put the 7 from the gas 0.56 eV (77%) too low, the 5 splittings on the surface 0.29 eV (31%) too low and the 3 recombinations 0.28 eV (22%) too high. In rev-vdW-DF2, 29 differences between them of over 0.2 eV (0.87 on average) were 58% off, and 86% had the right sign. So rev-vdW-DF2 missed our pass mark (0.2 eV and 25%, with differences under 50% off and 85% right in sign). RPBE met it. Trends between faces are barely tested. No measured case had a halogen, a precursor or a large ligand, or was on Mo or a silicide.", "A random 162 steps were searched again on PET-MAD alone, about three times as hard and from another seed. In rev-vdW-DF2 its top was over 0.1 eV lower (about 14% of a typical barrier) in 24, and that much higher in 11. Only 10 of the lower ones were converged saddles that lead to the products, and those were at most 0.5 eV lower.", "As a test of the program alone, VASP made r²SCAN+rVV10 single points on the same structures for 1099 steps of smaller fragments without spin. Its barriers differed from our DFT code's by a mean 0.004 eV (0.6% of their mean size), and by at most 0.03."], "outcome": "The top is a saddle that was converged on DFT's forces, with a negative curvature along its mode. DFT relaxations from its two sides gave the structures before and after it. Those could stop at 0.05 eV/Å, so either may be a shelf and no true minimum.", "top_above_the_reactants_eV": {"rev-vdW-DF2": 0.12, "r²SCAN+rVV10": 0.13, "optB88-vdW": 0.1}, "reaction_energy_eV": {"rev-vdW-DF2": -0.66, "r²SCAN+rVV10": -0.75, "optB88-vdW": -0.54, "RPBE": -0.97, "range": "0.43 eV, 59% of their mean size (0.21 eV without RPBE)", "signs": "agree"}, "rates": {"about": "By transition-state theory, at kT/h over the highest in free energy of the top and the two sides, with no tunnelling, diffusion or count of equivalent paths. Where two fragments meet, a constant is per site, and is to be multiplied by both coverages. The adsorbate's atoms vibrate harmonically on a rigid slab, with imaginary modes and those under 50 cm⁻¹ raised to that, which understates the entropy of what is loosely bound.", "°C": [200, 300, 400], "forward": {"rev-vdW-DF2_zero_point_change_to_the_top_eV": -0.02, "rev-vdW-DF2_prefactor_over_the_top_at_300_°C_per_s": "7.1e+12", "log10_rate_constant_per_s": {"rev-vdW-DF2": [11.7, 11.9, 12.1], "r²SCAN+rVV10": [11.6, 11.8, 12.0], "optB88-vdW": [11.9, 12.1, 12.2], "RPBE": [9.8, 10.3, 10.7], "range": [2.1, 1.8, 1.5], "range_without_RPBE": [0.3, 0.3, 0.2]}}, "backward": {"rev-vdW-DF2_zero_point_change_to_the_top_eV": -0.06, "rev-vdW-DF2_prefactor_over_the_top_at_300_°C_per_s": "2.5e+12", "log10_rate_constant_per_s": {"rev-vdW-DF2": [4.7, 6.1, 7.1], "r²SCAN+rVV10": [3.7, 5.2, 6.3], "optB88-vdW": [6.1, 7.3, 8.1], "RPBE": [-0.5, 1.8, 3.4], "range": [6.6, 5.5, 4.7], "range_without_RPBE": [2.4, 2.1, 1.8]}}}, "in_rev-vdW-DF2": {"apart": {"SiIN(C(CH3)(NCH(CH3)2))(CH(CH3)2)*": "N to 1 Si; Si to 2 Si; I to 1 Ni", "SiN(C(CH3)(NCH(CH3)2))(CH(CH3)2)*": "N to 1 Si; Si to 2 Ni and 4 Si", "I*": "I to 1 Ni and 2 Si"}, "along_the_path": {"before": {"eV_against_the_top_on_the_structures_mesh": -0.1, "parting_Si18–I19_Å": 2.65, "bonded": "N to 1 Si; Si to 2 Si; I to 1 Ni"}, "top": {"eV_against_the_top_on_the_structures_mesh": 0.0, "parting_Si18–I19_Å": 3.08, "bonded": "N to 1 Si; Si to 1 Ni and 2 Si; I to 1 Ni"}, "after": {"eV_against_the_top_on_the_structures_mesh": -0.28, "parting_Si18–I19_Å": 3.89, "bonded": "N to 1 Si; Si to 2 Ni and 2 Si; I to 2 Ni"}}, "at_the_top": {"bonds_to_the_slab_Å": {"N6–Si(s)": [1.81], "Si18–Si(s)": [2.29, 2.34], "Si18–Ni(s)": [2.7], "I19–Ni(s)": [2.65]}, "own_bonds_Å": {"C1–C5": 1.5, "C5–N6": 1.39, "N6–C7": 1.5, "C7–C9": 1.53, "C7–C13": 1.53, "C5–N17": 1.33, "N17–Si18": 1.89, "Si18–I19": 3.08, "N17–C20": 1.5, "C20–C22": 1.53, "C20–C26": 1.52}, "bader_charge_e": -0.75, "bader_charges_e": {"C1": 0.01, "C5": 0.94, "N6": -1.39, "C7": 0.31, "C9": 0.01, "C13": 0.01, "N17": -1.36, "Si18": 0.55, "I19": -0.39, "C20": 0.3, "C22": 0.03, "C26": 0.01}, "work_function_eV": {"clean": 5.02, "with_it": 3.98}, "d_band_centre_of_the_bonded_atoms_when_clean_eV": -1.77, "largest_move_of_a_slab_atom_Å": 0.4, "wavenumbers_cm-1": "30i 32 47 53 60 68 80 98 104 108 138 153 161 184 192 229 246 252 265 283 299 308 365 381 390 410 436 455 494 542 561 654 799 814 869 892 898 908 915 934 960 991 1009 1088 1096 1110 1115 1145 1156 1226 1281 1286 1331 1334 1340 1345 1353 1366 1374 1391 1414 1423 1425 1429 1432 1435 1443 1447 1447 1455 2798 2923 2928 2934 2937 2948 2971 2980 2995 3001 3006 3007 3010 3012 3022 3027 3060", "structure_Å": "C1 0.00 0.00 3.34; H2 -0.46 0.99 3.17; H3 0.18 -0.11 4.42; H4 -0.72 -0.76 3.02; C5 1.26 -0.15 2.54; N6 1.44 -1.25 1.70; C7 1.83 -2.53 2.38; H8 2.18 -3.16 1.54; C9 0.66 -3.24 3.06; H10 0.37 -2.73 4.00; H11 -0.22 -3.29 2.40; H12 0.95 -4.27 3.32; C13 3.00 -2.35 3.35; H14 3.86 -1.85 2.88; H15 2.71 -1.79 4.25; H16 3.34 -3.35 3.68; N17 2.24 0.76 2.60; Si18 3.63 0.69 1.33; I19 6.41 0.29 2.60; C20 2.21 1.79 3.69; H21 1.15 2.01 3.88; C22 2.85 1.18 4.94; H23 2.82 1.91 5.76; H24 3.90 0.92 4.75; H25 2.32 0.27 5.27; C26 2.90 3.10 3.32; H27 3.98 2.96 3.15; H28 2.78 3.80 4.16; H29 2.45 3.56 2.43; Si(s) 0.57 -1.29 0.11; Si(s) 4.06 2.56 0.07; Si(s) 4.06 -1.17 -0.02; Ni(s) 1.83 2.12 -0.08; Ni(s) 7.47 0.34 0.17"}}, "notes": ["Whatever has over nine atoms other than H is in a wider cell than the rest. Each energy is taken against its own cell's clean slab."], "doubts": ["Some of these results are doubtful; see the notes after them."], "notes_on_the_results": {"doubts": ["SiN(C(CH3)(NCH(CH3)2))(CH(CH3)2)* moves distant atoms of the slab by up to 0.48 Å, so its energy may include a change of the face itself."]}, "run_times": ["a search for a fragment's poses with the learned potential PET-MAD (149 atoms): 1,846 s on 16 vCPUs (Intel Xeon).", "a search for a step's saddles with the learned potential PET-MAD (149 atoms): 2,003 s on 16 vCPUs (AMD EPYC).", "rev-vdW-DF2 search for a saddle and its ends in our DFT code, with the learned potential PET-MAD choosing the steps, 2 runs (149 atoms): 1,689 to 2,578 s each on 16 vCPUs (AMD EPYC).", "rev-vdW-DF2 relaxation of a slab in our DFT code (120 atoms): 128 s on 16 vCPUs (Intel Xeon).", "rev-vdW-DF2 single point on a slab in our DFT code, with a search for lower electronic states, 3 runs (120 to 149 atoms): 95 to 746 s each on 16 vCPUs (AMD EPYC, Intel Xeon).", "r²SCAN+rVV10 single point on a slab in our DFT code, with a search for lower electronic states, 2 runs (120 to 149 atoms): 472 to 524 s each on 16 vCPUs (Intel Xeon).", "optB88-vdW single point on a slab in our DFT code, with a search for lower electronic states, 2 runs (120 to 149 atoms): 124 to 226 s each on 16 vCPUs (AMD EPYC, Intel Xeon).", "RPBE single point on a slab in our DFT code, with a search for lower electronic states, 2 runs (120 to 149 atoms): 119 to 121 s each on 16 vCPUs (AMD EPYC, Intel Xeon).", "searches for saddles and their ends with a learned potential, and not DFT (149 atoms): 41 s on one shared H100.", "rev-vdW-DF2 force constants of an adsorbate by finite differences in our DFT code, 5 runs (149 atoms): 1,169 to 2,832 s each on 16 vCPUs (AMD EPYC, Intel Xeon)."]}